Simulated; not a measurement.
{"formula": "NdCuAl", "space_group": "P-62m", "property": "Bader charges", "method": {"name": "r²SCAN, with Bader's analysis of the density", "program": "our DFT code", "known_error": "In our tests on ten compounds of lanthanides with 4f in the core, our DFT code's charge on the lanthanide was 0.03 to 0.08 e higher than VASP's, and no other element's differed by more."}, "notes": ["Sites are numbered by element in the order of the structure's list, and are given only where an element's atoms differ by 0.05 e or more.", "A Bader charge is not an oxidation state: in a salt it's usually smaller, and in an alloy it also counts how the atoms share the space.", "Our own script averages the atoms' charges, and gives any maximum of the density on a bond between two like atoms of a non-metal or metalloid to those atoms.", "Electrons between the atoms, as in an electride, count as an atom's unless the density has a maximum there.", "The remaining notes are on the crystal's structure and ground state.", "Nd is calculated as trivalent, with its 4f electrons held in the core, so their moment and levels are left out. Its PAW file is pslibrary's, regenerated with an added f projector that was set by agreement with VASP."], "caution": "The crystal's structure or ground state is in some doubt; see the notes after the results.", "values": {"mean_charges_e": {"Nd": 1.32, "Cu": -1.46, "Al": 0.14}, "charges_of_unlike_sites_e": {"Cu1": -1.94, "Cu2": -1.22}, "mean_basin_volumes_Å3": {"Nd": 20.8, "Cu": 22.3, "Al": 18.2}}, "structure": {"cell": {"a": 7.222, "c": 4.074}, "sites": [["Nd", "3f", 0.4185, 0, 0], ["Cu", "1a", 0, 0, 0], ["Cu", "2d", "1/3", "2/3", 0.5], ["Al", "3g", 0.7738, 0, 0.5]], "relaxed_in": "r²SCAN", "starting_structure": "a calculated one from the Materials Project"}, "ground_state": {"method": "r²SCAN", "program": "our DFT code", "energy_above_hull_meV_per_atom": 0, "magnetic_order_without_4f_moments": "none"}, "notes_on_the_results": {"notes": ["The remaining notes are on the crystal's structure and ground state.", "Learned potentials relaxed some other structures of this formula and put them higher, and DFT didn't calculate them, so one may still be lower."]}, "run_times": {"this_property": ["Our DFT code, r²SCAN single point with Bader charges (9 atoms, 588 k-points): 56 s on 4 vCPUs (AMD EPYC)."]}}